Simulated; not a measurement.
{"formula": "Ba2ZnSbTe5", "space_group": "Cmc2_1", "property": "plasma frequency and Fermi velocity", "method": {"name": "r²SCAN+rVV10", "program": "The DFT code and BoltzTraP2 26.3.1", "known_error": "In our tests on 28 metals, its plasma frequencies missed the measured ones by 13% in the median and were mostly too high, most of all in the magnets Fe and FeSn, at 1.7 and 2.6 times the measured."}, "notes": ["BoltzTraP2 interpolated the bands from 8127 irreducible k-points. The sums over the Fermi surface are at 300 K, without spin–orbit coupling. The plasma frequency is Drude's, unscreened. All electrons are taken to have one mean free path λ, which isn't calculated. Correlations that make electrons heavier are left out."], "caution": "Some of these results are doubtful; see the notes after them.", "structure": {"cell": {"a": 4.58, "b": 21.945, "c": 12.544}, "sites": [["Ba", "4a", 0, 0.1138, 0], ["Ba", "4a", 0, 0.115, 0.4181], ["Zn", "4a", 0, 0.4543, 0.1393], ["Sb", "4a", 0, 0.232, 0.7081], ["Te", "4a", 0, 0.081, 0.7194], ["Te", "4a", 0, 0.2732, 0.0448], ["Te", "4a", 0, 0.2738, 0.3706], ["Te", "4a", 0, 0.3637, 0.7087], ["Te", "4a", 0, 0.4998, 0.9529]], "relaxed_in": "r²SCAN+rVV10", "starting_structure": "a calculated one from the Alexandria database"}, "values": {"plasma_frequency_eV": 3.32, "rms_fermi_velocity_1e5_m_per_s": 8.17, "resistivity_times_mean_free_path_1e-16_ohm_m2": 39.6, "lowest_plasma_frequency_eV": 0.13, "highest_plasma_frequency_eV": 4.2, "resistivity_times_mean_free_path_along_best_axis_1e-16_ohm_m2": 24.3, "resistivity_times_mean_free_path_along_worst_axis_1e-16_ohm_m2": null}, "ground_state": {"method": "r²SCAN+rVV10", "program": "dft", "energy_above_hull_meV_per_atom": 66, "magnetic_order": "none"}, "notes_on_the_results": {"notes": ["The plasma frequency is 4.20 eV along a, 3.93 along c and 0.13 along b, with a root mean square of 3.32. On their own k-mesh, these sums have 0.22 states per eV and atom at the Fermi level.", "The resistivity times λ is 24.3 × 10⁻¹⁶ Ω m² along a, 29.0 along c and 23000 along b, with a harmonic mean of 39.6. A product of over 999 isn't given as a value, since it is only rough, and the k-mesh's noise can make it far too low.", "A plasma frequency under 0.2 eV may be mostly the k-mesh's noise."]}, "run_times": {"this_property": ["r²SCAN+rVV10 single point with band energies, 21 runs (18 atoms, 80 k-points): from 35 s (bands at 34 k-points) to 5.8 min (bands at 1,161 k-points) on 16 vCPUs (AMD EPYC), summing to 73 min.", "BoltzTraP2, band interpolation and Boltzmann transport, 6 runs (18 atoms, 3 bands): from 3 s (34 irreducible k-points) to 58 s (2,978 irreducible k-points) on 4 vCPUs (AMD EPYC), summing to 79 s.", "BoltzTraP2, band interpolation and Boltzmann transport (18 atoms, 3 bands, 8,127 irreducible k-points): 6.3 min on 32 vCPUs (AMD EPYC).", "Together these used 23 vCPU-hours."]}}